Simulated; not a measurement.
{"formula": "MnTiWO6", "space_group": "P-31c", "property": "electric field gradients and quadrupole couplings", "method": {"name": "r²SCAN+U (U = 1.7 eV on Mn, 1.4 eV on Ti and 3 eV on W)", "program": "dft", "known_error": "In our tests on 74 crystals, none a known magnet or with a U, 83 quadrupole couplings lay typically 10% from the measured ones, but small ones can be far off, and in four salts with nearly degenerate d orbitals Fe's Mössbauer splittings were mostly 1.6 to 3 times too large."}, "notes": ["The gradients are for atoms at rest. Vzz is the tensor's principal value of largest size. A coupling is the size of eQVzz/h, for the isotope's tabulated quadrupole moment Q (Stone, IAEA, INDC(NDS)-0833, 2021).", "Spin–orbit coupling is left out, which can move the gradients at and beside W. In our tests it moved some heavy elements' by next to nothing, and Bi's in Bi₂Se₃ by over half.", "We haven't compared a gradient at W with measurement, so the known error doesn't cover it.", "The gradients are those of the magnetic state, whose order, uneven filling of the orbitals or slight distortion can give a site a gradient or an asymmetry that the structure's symmetry forbids. Where it makes a site's atoms differ, the largest is given. An NQR line leaves out the hyperfine field of that order, which would split it.", "The remaining notes are on the crystal's structure and ground state.", "In our tests on oxides of divalent Mn or Ni, the gap in r²SCAN with a U was mostly too narrow, by up to 1.8 eV.", "r²SCAN+U can choose the wrong magnetic order, or give one to a crystal that really has none."], "values": {"sites": {"Mn": {"Vzz_1e21_V_per_m2": 0.23, "asymmetry": 0.0, "Vzz_axis": "along c", "isotope": "55Mn", "quadrupole_coupling_size_MHz": 1.85, "highest_NQR_line_MHz": 0.556}, "Ti": {"Vzz_1e21_V_per_m2": 1.14, "asymmetry": 0.0, "isotope": "49Ti", "quadrupole_coupling_size_MHz": 6.8, "highest_NQR_line_MHz": 1.46}, "W": {"Vzz_1e21_V_per_m2": 10.8, "asymmetry": 0.0}, "O": {"Vzz_1e21_V_per_m2": 2.47, "asymmetry": 0.8, "isotope": "17O", "quadrupole_coupling_size_MHz": 1.53, "highest_NQR_line_MHz": 0.418}}}, "structure": {"cell": {"a": 5.079, "c": 9.189}, "sites": [["Mn", "2b", 0, 0, 0], ["Ti", "2c", "1/3", "2/3", 0.25], ["W", "2d", "2/3", "1/3", 0.25], ["O", "12i", 0.006, 0.3613, 0.6363]], "relaxed_in": "r²SCAN+U (U = 1.7 eV on Mn, 1.4 eV on Ti and 3 eV on W)", "starting_structure": "a calculated one from the Alexandria database"}, "ground_state": {"method": "r²SCAN+U", "program": "dft", "energy_above_hull_meV_per_atom": 61, "magnetic_order": "antiferromagnetic"}, "notes_on_the_results": {"notes": ["By Löwdin's projections, Mn's d orbitals hold 5.15 electrons, and dxy + dx²−y² − (dxz + dyz)/2 − dz² is −0.01, with z along the axis of Vzz. These counts move charge from anions to cations, so they compare only between sites with like neighbours, and to about 0.03 electron. A positive imbalance makes Vzz more positive, but uneven p orbitals, which aren't counted, often outweigh it."]}, "run_times": {"this_property": ["r²SCAN+U single point with electric field gradients (18 atoms, 256 k-points, spin-polarised): 21 s on 16 vCPUs (AMD EPYC).", "r²SCAN+U single point (18 atoms, 256 k-points, spin-polarised): 23 s on 16 vCPUs (AMD EPYC).", "Together these used 12 vCPU-minutes."]}}